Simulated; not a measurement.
{"formula": "C17H17ClIN3O", "space_group": "Cc", "property": "effective masses", "method": {"name": "r²SCAN+rVV10 without spin–orbit coupling or phonons, as the bare bands' conductivity masses, averaged over each edge's carriers at 300 K", "program": "The DFT code and BoltzTraP2 26.3.1"}, "notes": ["A carrier's mass is the harmonic mean over directions.", "The distance to the next band is the least at one k-point, among the states within 0.1 eV of the edge.", "A density-of-states mass gives the effective density of states at 300 K, and can lie under the conductivity mass where a band isn't parabolic.", "Spin–orbit coupling on its heavy atoms can change the masses markedly.", "Values are capped at 50 mₑ. A heavier mass is only rough, and the interpolation's noise can make it far too light.", "Coordinates of k are in the reciprocal axes of the conventional cell.", "The remaining notes are on the crystal's structure and ground state.", "In a crystal of molecules, the gap in r²SCAN+rVV10 was typically 35 to 45% narrower than by G₀W₀ in our tests.", "With spin–orbit coupling a gap in r²SCAN+rVV10 is usually too narrow, so it needn't be nearer the real one than the gap without."], "caution": "Some of these results are doubtful; see the notes after them.", "values": {"electron_mass_mₑ": "over 50", "electron_masses_by_direction_mₑ": {"at 4° from c": 27, "at 4° from the normal to the bc plane": "over 50", "along b": "over 50"}, "electron_density_of_states_mass_mₑ": 18, "effective_density_of_conduction_states_at_300_K_per_cm3": 1.9e+21, "conduction_bottom_at": "near k = (0.25, 0.08, −0.53)", "distance_to_the_next_conduction_band_eV": 0.0, "hole_mass_mₑ": 38, "hole_masses_by_direction_mₑ": {"at 2° from the normal to the ab plane": 23, "at 2° from a": 46, "along b": "over 50"}, "hole_density_of_states_mass_mₑ": 14, "effective_density_of_valence_states_at_300_K_per_cm3": 1.4e+21, "valence_top_at": "zone-boundary point k = (0, 1, 0)", "distance_to_the_next_valence_band_eV": 0.0}, "structure": {"cell": {"a": 11.208, "b": 18.67, "c": 9.362, "beta": 115.14}, "sites": [["C", "4a", 0.0236, 0.0182, 0.0144], ["C", "4a", -0.0042, 0.4213, 0.2898], ["C", "4a", 0.1035, 0.1342, 0.9802], ["C", "4a", 0.1148, 0.0601, 0.9875], ["C", "4a", 0.1231, 0.171, 0.4941], ["C", "4a", 0.16, 0.4576, 0.1843], ["C", "4a", 0.1713, 0.1768, 0.6569], ["C", "4a", 0.1941, 0.1362, 0.4238], ["C", "4a", 0.2428, 0.4187, 0.1403], ["C", "4a", 0.2839, 0.2874, 0.1335], ["C", "4a", 0.2924, 0.1463, 0.751], ["C", "4a", 0.3407, 0.4413, 0.0822], ["C", "4a", 0.3157, 0.1065, 0.5196], ["C", "4a", 0.3653, 0.1111, 0.6834], ["C", "4a", 0.4089, 0.3736, 0.528], ["C", "4a", 0.4213, 0.448, 0.5357], ["C", "4a", 0.5, 0.3327, 0.5], ["H", "4a", 0.0339, 0.0395, 0.5187], ["H", "4a", 0.0316, 0.3992, 0.4089], ["H", "4a", 0.1766, 0.1657, 0.9621], ["H", "4a", 0.1957, 0.0343, 0.9733], ["H", "4a", 0.1418, 0.4856, 0.6869], ["H", "4a", 0.116, 0.2068, 0.7077], ["H", "4a", 0.1552, 0.1322, 0.2966], ["H", "4a", 0.2621, 0.2412, 0.1885], ["H", "4a", 0.2453, 0.2808, 0.0057], ["H", "4a", 0.3211, 0.4148, 0.9695], ["H", "4a", 0.3291, 0.3491, 0.5468], ["H", "4a", 0.3329, 0.1507, 0.8787], ["H", "4a", 0.3899, 0.2957, 0.1842], ["H", "4a", 0.3722, 0.0809, 0.464], ["H", "4a", 0.4402, 0.4266, 0.169], ["H", "4a", 0.4911, 0.2747, 0.4957], ["H", "4a", 0.4902, 0.0202, 0.7963], ["O", "4a", 0.3274, 0.4835, 0.5647], ["N", "4a", 0.0961, 0.4082, 0.2314], ["N", "4a", 0.1319, 0.3421, 0.2198], ["N", "4a", 0.2213, 0.3496, 0.1646], ["I", "4a", 0.0168, 0.3654, 0.7341], ["Cl", "4a", -0.0298, 0.2081, 0.3778]], "relaxed_in": "r²SCAN+rVV10", "starting_structure": "a measured one from the Crystallography Open Database"}, "ground_state": {"method": "r²SCAN+rVV10", "program": "dft", "energy_above_hull_meV_per_atom": 277, "magnetic_order": "none"}, "notes_on_the_results": {"notes": ["Electrons, whose edge lies at a point near k = (0.25, 0.08, −0.53): 27.1 mₑ at 4° from c, 100 at 4° from the normal to the bc plane and 280 along b, with a harmonic mean of 60. Their density-of-states mass, with all bands and valleys, is 17.7 mₑ. At the edge's own wavevector, the next band lies 0.03 eV higher. Among the states within 0.1 eV of the edge, that vertical distance falls to zero.", "Holes, whose edge lies at the zone-boundary point k = (0, 1, 0): 23.0 mₑ at 2° from the normal to the ab plane, 45.9 at 2° from a and 78 along b, with a harmonic mean of 38.4. Their density-of-states mass, with all bands and valleys, is 14.3 mₑ. At the edge's own wavevector, the next band lies 0.02 eV lower. Among the states within 0.1 eV of the edge, that vertical distance falls to zero.", "HSE06 puts the valence top at Γ, so the holes' masses may differ from these.", "A check of the slopes at some points suggests that the interpolation makes the electrons about 8% too heavy.", "The remaining notes are on the crystal's structure and ground state.", "The crystal's relaxation moved far from the starting structure.", "Its volume ends 6% smaller than in the measured structure from which it began. The calculation leaves out thermal and zero-point expansion."], "on_the_method": {"known_error": "We have no test on crystals of molecules or on bands as narrow as its electrons' and holes', whose masses depend strongly on the functional, and whose real carriers often hop as small polarons."}}, "run_times": {"this_property": ["r²SCAN+rVV10 single point with band energies, 5 runs (80 atoms, 18 k-points): from 24 s (bands at 2 k-points) to 4.1 min (bands at 320 k-points) on 16 vCPUs (Intel Xeon), summing to 7.9 min.", "BoltzTraP2, band interpolation and Boltzmann transport (80 atoms, 8 bands, 32 irreducible k-points): 3 s on 4 vCPUs (AMD EPYC).", "Together these used 2.1 vCPU-hours."]}}